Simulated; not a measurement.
{"formula": "BaSr4Mo5O15", "space_group": "P4/mmm", "property": "electric field gradients and quadrupole couplings", "method": {"name": "r²SCAN+U (U = 2.7 eV on Mo)", "program": "dft", "known_error": "In our tests on 74 crystals, none a known magnet or with a U, 83 quadrupole couplings lay typically 10% from the measured ones, but small ones can be far off, and in four salts with nearly degenerate d orbitals Fe's Mössbauer splittings were mostly 1.6 to 3 times too large."}, "notes": ["The gradients are for atoms at rest. Vzz is the tensor's principal value of largest size. A coupling is the size of eQVzz/h, for the isotope's tabulated quadrupole moment Q (Stone, IAEA, INDC(NDS)-0833, 2021). A site's number counts its element's sites in the structure's order.", "The gradients are those of the magnetic state, whose order, uneven filling of the orbitals or slight distortion can give a site a gradient or an asymmetry that the structure's symmetry forbids. Where it makes a site's atoms differ, the largest is given. An NQR line leaves out the hyperfine field of that order, which would split it.", "The remaining notes are on the crystal's structure and ground state.", "r²SCAN+U can choose the wrong magnetic order, or give one to a crystal that really has none."], "caution": "Some of these results are doubtful; see the notes after them.", "values": {"sites": {"Ba": {"Vzz_1e21_V_per_m2": 3.08, "asymmetry": 0.0, "isotope": "137Ba", "quadrupole_coupling_size_MHz": 17.6, "highest_NQR_line_MHz": 8.8}, "Sr1": {"Vzz_1e21_V_per_m2": -1.4, "asymmetry": 0.0, "isotope": "87Sr", "quadrupole_coupling_size_MHz": 10.3, "highest_NQR_line_MHz": 1.72}, "Sr2": {"Vzz_1e21_V_per_m2": -1.73, "asymmetry": 0.0, "isotope": "87Sr", "quadrupole_coupling_size_MHz": 12.7, "highest_NQR_line_MHz": 2.12}, "Mo1": {"Vzz_1e21_V_per_m2": 6.07, "asymmetry": 0.0, "isotope": "95Mo", "quadrupole_coupling_size_MHz": 3.23, "highest_NQR_line_MHz": 0.969}, "Mo2": {"Vzz_1e21_V_per_m2": -2.18, "asymmetry": 0.0, "isotope": "95Mo", "quadrupole_coupling_size_MHz": 1.16, "highest_NQR_line_MHz": 0.348}, "Mo3": {"Vzz_1e21_V_per_m2": -2.26, "asymmetry": 0.0, "isotope": "95Mo", "quadrupole_coupling_size_MHz": 1.2, "highest_NQR_line_MHz": 0.36}, "O1": {"Vzz_1e21_V_per_m2": 5.34, "asymmetry": 0.0, "Vzz_axis": "along c (towards a neighbouring Mo)", "isotope": "17O", "quadrupole_coupling_size_MHz": 3.31, "highest_NQR_line_MHz": 0.992}, "O2": {"Vzz_1e21_V_per_m2": 3.52, "asymmetry": 0.47, "Vzz_axis": "at right angles to c (towards a neighbouring Mo)", "isotope": "17O", "quadrupole_coupling_size_MHz": 2.18, "highest_NQR_line_MHz": 0.629}, "O3": {"Vzz_1e21_V_per_m2": 0.7, "asymmetry": 0.0, "Vzz_axis": "along c (towards a neighbouring Mo)", "isotope": "17O", "quadrupole_coupling_size_MHz": 0.431, "highest_NQR_line_MHz": 0.129}, "O4": {"Vzz_1e21_V_per_m2": 0.52, "asymmetry": 0.0, "Vzz_axis": "along c (towards a neighbouring Mo)", "isotope": "17O", "quadrupole_coupling_size_MHz": 0.325, "highest_NQR_line_MHz": 0.097}, "O5": {"Vzz_1e21_V_per_m2": -3.45, "asymmetry": 0.93, "Vzz_axis": "along c", "isotope": "17O", "quadrupole_coupling_size_MHz": 2.14, "highest_NQR_line_MHz": 0.572}, "O6": {"Vzz_1e21_V_per_m2": 5.18, "asymmetry": 0.59, "Vzz_axis": "at right angles to c (towards a neighbouring Mo)", "isotope": "17O", "quadrupole_coupling_size_MHz": 3.2, "highest_NQR_line_MHz": 0.907}}}, "structure": {"cell": {"a": 4.054, "c": 19.849}, "sites": [["Ba", "1a", 0, 0, 0], ["Sr", "2g", 0, 0, 0.2012], ["Sr", "2g", 0, 0, 0.4044], ["Mo", "1d", 0.5, 0.5, 0.5], ["Mo", "2h", 0.5, 0.5, 0.1041], ["Mo", "2h", 0.5, 0.5, 0.3025], ["O", "1c", 0.5, 0.5, 0], ["O", "2e", 0, 0.5, 0.5], ["O", "2h", 0.5, 0.5, 0.2074], ["O", "2h", 0.5, 0.5, 0.3982], ["O", "4i", 0, 0.5, 0.1077], ["O", "4i", 0, 0.5, 0.303]], "relaxed_in": "r²SCAN+U (U = 2.7 eV on Mo)", "starting_structure": "a guess, made by putting other elements into another crystal's structure, and relaxing or resizing it with learned potentials"}, "ground_state": {"method": "r²SCAN+U", "program": "dft", "energy_above_hull_meV_per_atom": 29, "magnetic_order": "antiferromagnetic", "kind_of_order_is_decided_in_this_method": false}, "notes_on_the_results": {"notes": ["By Löwdin's projections, O1's p orbital along the axis of Vzz holds 1.58 electrons, and the two across it 1.71 each on average; O2's p orbital along the axis of Vzz holds 1.60 electrons, and the two across it 1.71 each on average; O6's p orbital along the axis of Vzz holds 1.57 electrons, and the two across it 1.71 each on average. These counts move charge from anions to cations, so they compare only between sites with like neighbours, and to about 0.03 electron. In our tests an imbalance of under 0.2 electron followed the gradient poorly.", "At Ba, Sr1, Sr2, Mo1, Mo2 and Mo3, a coarser mesh of k-points may change the gradient by up to a quarter, or by 0.04 × 10²¹ V/m² where it is small.", "Where the asymmetry is near 1, Vzz's sign and axis say little.", "The remaining notes are on the crystal's structure and ground state.", "The magnetic order is undecided, since a last start reached a state below the one that is given, and no other orders were tried there.", "Relaxed from bonds that are long and short in turn from ion to ion, which the starting structure's symmetry forbids, the crystal reaches a state with opposed spins that lies 56 meV per Mo below the state that is given. That shifts atoms by up to 0.09 Å, and the gain includes any tilts or other moves that come with it. So it would distort, and the values are the undistorted crystal's.", "The electrons with a U may settle in several states, and this is the lowest that a search found in this cell.", "The crystal comes out as a metal with its U, which suits insulators: a U favours moments, and an order of charges or orbitals that would open a gap can be missed."]}, "run_times": {"this_property": ["r²SCAN+U single point with electric field gradients, 2 runs (50 atoms, spin-polarised): 2.0 min (100 k-points) and 2.6 min (243 k-points) on 16 vCPUs (AMD EPYC).", "r²SCAN+U single point (50 atoms, 144 k-points, spin-polarised): 3.0 min on 16 vCPUs (AMD EPYC).", "Together these used 2.0 vCPU-hours."]}}